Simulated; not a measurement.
{"formula": "HfZrCo4B4", "space_group": "P4/mmm", "property": "plasma frequency and Fermi velocity", "method": {"name": "r²SCAN", "program": "The DFT code and BoltzTraP2 26.3.1", "known_error": "In our tests on 28 metals, its plasma frequencies missed the measured ones by 13% in the median and were mostly too high, most of all in the magnets Fe and FeSn, at 1.7 and 2.6 times the measured."}, "notes": ["BoltzTraP2 interpolated the bands from 480 irreducible k-points. The sums over the Fermi surface are at 300 K, without spin–orbit coupling. The plasma frequency is Drude's, unscreened. All electrons are taken to have one mean free path λ, which isn't calculated. Correlations that make electrons heavier are left out.", "The remaining notes are on the crystal's structure and ground state.", "r²SCAN puts the magnetic metals Cr, Fe and Co too low in energy beside many of their compounds, so one that has been made can seem unstable, most of all where that element is among its competing phases."], "values": {"plasma_frequency_eV": 5.77, "rms_fermi_velocity_1e5_m_per_s": 6.26, "resistivity_times_mean_free_path_1e-16_ohm_m2": 9.76, "lowest_plasma_frequency_eV": 4.66, "highest_plasma_frequency_eV": 7.52, "resistivity_times_mean_free_path_along_best_axis_1e-16_ohm_m2": 6.58, "resistivity_times_mean_free_path_along_worst_axis_1e-16_ohm_m2": 12.9}, "structure": {"cell": {"a": 3.449, "c": 8.497}, "sites": [["Hf", "1a", 0, 0, 0], ["Zr", "1d", 0.5, 0.5, 0.5], ["Co", "4i", 0, 0.5, 0.2484], ["B", "2g", 0, 0, 0.3798], ["B", "2h", 0.5, 0.5, 0.1163]], "relaxed_in": "r²SCAN", "starting_structure": "a calculated one, made by putting other elements into a structure from the Materials Project or the Crystallography Open Database and relaxing it with the learned potential PET-OMat"}, "ground_state": {"method": "r²SCAN", "program": "dft", "energy_above_hull_meV_per_atom": 19, "magnetic_order": "none"}, "notes_on_the_results": {"notes": ["The plasma frequency is 4.66 eV in the ab plane and 7.52 along c, with a root mean square of 5.77. On their own k-mesh, these sums have 0.33 states per eV and atom at the Fermi level.", "The resistivity times λ is 12.9 × 10⁻¹⁶ Ω m² in the ab plane and 6.58 along c, with a harmonic mean of 9.76."]}, "run_times": {"this_property": ["r²SCAN single point with band energies (10 atoms, 432 k-points, bands at 84 k-points): 18 s on 4 vCPUs (Intel Xeon).", "r²SCAN single point with band energies, 4 runs (10 atoms, 432 k-points): from 7 s (bands at 192 k-points) to 12 s (bands at 320 k-points) on 16 vCPUs (AMD EPYC), summing to 40 s.", "BoltzTraP2, band interpolation and Boltzmann transport, 3 runs (10 atoms): from 8 s (7 bands, 192 irreducible k-points) to 11 s (8 bands, 480 irreducible k-points) on 4 vCPUs (AMD EPYC), summing to 29 s.", "Together these used 14 vCPU-minutes."]}}